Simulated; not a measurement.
{"formula": "K2TlTe2", "space_group": "Ibam", "property": "plasma frequency and Fermi velocity", "method": {"name": "r²SCAN+rVV10", "program": "The DFT code and BoltzTraP2 26.3.1", "known_error": "In our tests on 28 metals, its plasma frequencies missed the measured ones by 13% in the median and were mostly too high, most of all in the magnets Fe and FeSn, at 1.7 and 2.6 times the measured."}, "notes": ["BoltzTraP2 interpolated the bands from 1634 irreducible k-points. The sums over the Fermi surface are at 300 K, without spin–orbit coupling. The plasma frequency is Drude's, unscreened. All electrons are taken to have one mean free path λ, which isn't calculated. Correlations that make electrons heavier are left out."], "structure": {"cell": {"a": 7.683, "b": 14.293, "c": 7.262}, "sites": [["K", "8j", 0.1818, 0.3632, 0], ["Tl", "4a", 0, 0, 0.25], ["Te", "8j", 0.2268, 0.1212, 0]], "relaxed_in": "r²SCAN+rVV10", "starting_structure": "a calculated one from the Alexandria database"}, "values": {"plasma_frequency_eV": 1.2, "rms_fermi_velocity_1e5_m_per_s": 2.51, "resistivity_times_mean_free_path_1e-16_ohm_m2": 95.1, "lowest_plasma_frequency_eV": 0.63, "highest_plasma_frequency_eV": 1.87, "resistivity_times_mean_free_path_along_best_axis_1e-16_ohm_m2": 42.7, "resistivity_times_mean_free_path_along_worst_axis_1e-16_ohm_m2": 284}, "ground_state": {"method": "r²SCAN+rVV10", "program": "dft", "energy_above_hull_meV_per_atom": 65, "magnetic_order": "none"}, "notes_on_the_results": {"notes": ["The plasma frequency is 1.87 eV along c, 0.67 along a and 0.63 along b, with a root mean square of 1.20. On their own k-mesh, these sums have 0.35 states per eV and atom at the Fermi level.", "The resistivity times λ is 42.7 × 10⁻¹⁶ Ω m² along c, 218 along a and 284 along b, with a harmonic mean of 95.1."]}, "run_times": {"this_property": ["r²SCAN+rVV10 single point with band energies, 9 runs (10 atoms, 135 k-points): from 14 s (bands at 40 k-points) to 88 s (bands at 1,634 k-points) on 16 vCPUs (Intel Xeon), summing to 6.0 min.", "BoltzTraP2, band interpolation and Boltzmann transport, 5 runs (10 atoms, 2 bands): from 3 s (40 irreducible k-points) to 15 s (1,634 irreducible k-points) on 4 vCPUs (AMD EPYC), summing to 29 s.", "Together these used 98 vCPU-minutes."]}}